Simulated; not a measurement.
{"formula": "CuGa2Cl8", "space_group": "P2_1/c", "property": "orbital make-up of the electronic states", "method": {"name": "r²SCAN+U+rVV10 (U = 3 eV on Cu), with Löwdin's projections of the states", "program": "our DFT code", "known_error": "In our tests on eleven compounds of Cr to Ni, VASP's U, which acts on other orbitals than our DFT code's, gave the d states 1 to 9 points more of the valence edge, in one made the lowest empty state another band's, and moved the d states' centre up by up to 0.4 eV and the anion's p down by up to 0.6 in the five where those were compared, while another choice of orbitals often changes a share by 10 to 60% of itself."}, "notes": ["Our DFT code projects the states on free atoms' orbitals, made orthogonal by Löwdin's method, and our own script averages over energy, so counts and shares are approximate.", "A shell's centre is the mean energy of the middle 80% of its filled states, over all its element's atoms, and its marks are the means around their 10% and 90% points. Its count includes its share of the bonds, so a formally empty shell has one too.", "Energies are from the valence-band top, and states are counted down to −12 eV, or −17 for Ga 4s, Ga 4p and Cl 3p. A shell may have gaps between its marks, so its centre is a mean and needn't be a level. Weight in a distant band can pull a mark far out, and the centre too.", "The U lowers the filled states of the shell that it acts on and raises the empty ones, so these figures depend on its size.", "The shares of the highest filled and the lowest empty state are means over any states that are degenerate with them. Those within 0.3 eV can differ, since a flatter band nearby can outweigh that state.", "The rest of the states lies in shells that aren't named, such as most elements' outer s, or in no orbital, as between the atoms. Most metals' empty p shells aren't projected on, so their neighbours' counts and shares take in part of that weight.", "The remaining notes are on the crystal's structure and ground state.", "In our tests on five chlorides and bromides, the gap in r²SCAN with a U was up to 1.5 eV too narrow.", "r²SCAN+U+rVV10 can choose the wrong magnetic order, or give one to a crystal that really has none."], "caution": "The crystal's structure or ground state is in some doubt; see the notes after the results.", "structure": {"cell": {"a": 6.352, "b": 7.347, "c": 11.996, "beta": 93.04}, "sites": [["Cu", "2a", 0, 0, 0], ["Ga", "4e", 0.1891, 0.2371, 0.6919], ["Cl", "4e", 0.1332, 0.7314, 0.3936], ["Cl", "4e", 0.1717, 0.2265, 0.3692], ["Cl", "4e", 0.3048, 0.0044, 0.1145], ["Cl", "4e", 0.3539, 0.006, 0.6369]], "relaxed_in": "r²SCAN+U+rVV10 (U = 3 eV on Cu)", "starting_structure": "a measured one from the Crystallography Open Database"}, "values": {"filled_shells": {"Cu 3d": {"electrons_per_atom": 9.3, "centre_eV": -3.23, "lower_mark_eV": -4.8, "upper_mark_eV": -1.5}, "Ga 4s": {"electrons_per_atom": 0.9, "centre_eV": -7.66, "lower_mark_eV": -14.8, "upper_mark_eV": -4.4}, "Ga 4p": {"electrons_per_atom": 1.5, "centre_eV": null, "lower_mark_eV": null, "upper_mark_eV": -1.7}, "Cl 3p": {"electrons_per_atom": 5.4, "centre_eV": -1.57, "lower_mark_eV": -4.0, "upper_mark_eV": -0.2}}, "shares_within_0.3_eV_of_the_valence_band_top_percent": {"Cl 3p": 95, "Cu 3d": 4, "Ga 4p": 1, "the rest": 1}, "shares_within_0.3_eV_of_the_conduction_band_bottom_percent": {"Cu 3d": 54, "Cl 3p": 43, "Ga 4p": 1, "the rest": 2}, "shares_of_the_highest_filled_state_percent": {"Cl 3p": 91, "Cu 3d": 8, "the rest": 1}, "shares_of_the_lowest_empty_state_percent": {"Cu 3d": 55, "Cl 3p": 42, "Ga 4p": 1, "the rest": 2}, "other_spins_edge_below_the_valence_band_top_eV": 0.05, "other_spins_edge_above_the_conduction_band_bottom_eV": 3.22, "top_and_bottom_have_opposite_spins": true}, "ground_state": {"method": "r²SCAN+U+rVV10", "program": "our DFT code", "energy_above_hull_meV_per_atom": 0, "magnetic_order": "ferromagnetic", "kind_of_order_is_decided_in_this_method": false}, "notes_on_the_results": {"notes": ["Part of Ga 4p lies far down, among the s bands, which pull its lower mark down to −14.8 eV, and can pull its centre too, which comes out at −6.99 eV, so neither is given as a value.", "The remaining notes are on the crystal's structure and ground state.", "Its volume ends 6% smaller than in the measured structure from which it began. The calculation leaves out thermal and zero-point expansion.", "The magnetic order is undecided, since the lowest states are too close to rank with confidence.", "The electrons with a U may settle in several states, and this is the lowest that a search found in this cell."]}, "run_times": {"this_property": ["Our DFT code, r²SCAN+U+rVV10 single point with density of states (22 atoms, 48 k-points, 360-point k-mesh for the density of states, spin-polarised): 2.2 min on 16 vCPUs (AMD EPYC)."]}}